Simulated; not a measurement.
{"formula": "Pa3TeI7", "space_group": "P3m1", "property": "electric field gradients and quadrupole couplings", "method": {"name": "r²SCAN+rVV10", "program": "dft", "known_error": "In our tests on 74 crystals, none a known magnet or with a U, 83 quadrupole couplings lay typically 10% from the measured ones, but small ones can be far off, and in four salts with nearly degenerate d orbitals Fe's Mössbauer splittings were mostly 1.6 to 3 times too large."}, "notes": ["The gradients are for atoms at rest. Vzz is the tensor's principal value of largest size. A coupling is the size of eQVzz/h, for the isotope's tabulated quadrupole moment Q (Stone, IAEA, INDC(NDS)-0833, 2021). A site's number counts its element's sites in the structure's order.", "Spin–orbit coupling is left out, which can move the gradients at and beside Pa, Te and I. In our tests it moved some heavy elements' by next to nothing, and Bi's in Bi₂Se₃ by over half.", "The gradients are those of the magnetic state, whose order, uneven filling of the orbitals or slight distortion can give a site a gradient or an asymmetry that the structure's symmetry forbids. Where it makes a site's atoms differ, the largest is given. An NQR line leaves out the hyperfine field of that order, which would split it.", "The remaining notes are on the crystal's structure and ground state.", "Few compounds of Pa have been made, so a missing competing phase is likelier than usual.", "A partly filled 5f shell has several states in r²SCAN, and a calculation can end in one that is up to 0.1 eV per atom above the lowest, with another gap and another ranking of the magnetic orders.", "r²SCAN puts the filled 5f levels of protactinium too high and the empty ones too low, so the real gap may be much wider than r²SCAN's, as it was by 1.5 to 2 eV in our tests of three dioxides.", "With spin–orbit coupling a gap in r²SCAN+rVV10 is usually too narrow, so it needn't be nearer the real one than the gap without.", "r²SCAN+rVV10 can choose the wrong magnetic order, or give one to a crystal that really has none."], "caution": "The crystal's structure or ground state is in some doubt; see the notes after the results.", "values": {"sites": {"Pa": {"Vzz_1e21_V_per_m2": null}, "Te": {"Vzz_1e21_V_per_m2": -1.19, "asymmetry": 0.0}, "I1": {"Vzz_1e21_V_per_m2": 0.95, "asymmetry": 0.0, "Vzz_axis": "along c", "isotope": "127I", "quadrupole_coupling_size_MHz": 15.8, "highest_NQR_line_MHz": 4.74}, "I2": {"Vzz_1e21_V_per_m2": -9.69, "asymmetry": 0.23, "Vzz_axis": "at 85° to its shortest bond (to Pa)", "isotope": "127I", "quadrupole_coupling_size_MHz": 161, "highest_NQR_line_MHz": 47.9}, "I3": {"Vzz_1e21_V_per_m2": -10.8, "asymmetry": 0.17, "Vzz_axis": "at 86° to its shortest bond (to Pa)", "isotope": "127I", "quadrupole_coupling_size_MHz": 179, "highest_NQR_line_MHz": 53.5}}}, "structure": {"cell": {"a": 8.28, "c": 7.279}, "sites": [["Pa", "3d", 0.1674, 0.8326, 0], ["Te", "1a", 0, 0, 0.262], ["I", "1b", "1/3", "2/3", 0.7117], ["I", "3d", 0.5057, 0.4943, 0.2617], ["I", "3d", 0.8287, 0.1713, 0.7368]], "relaxed_in": "r²SCAN+rVV10", "starting_structure": "a calculated one from the Alexandria database"}, "ground_state": {"method": "r²SCAN+rVV10", "program": "dft", "energy_above_hull_meV_per_atom": 54, "magnetic_order": "ferromagnetic", "kind_of_order_is_decided_in_this_method": false}, "notes_on_the_results": {"notes": ["In 10²¹ V/m², Vzz comes out as −20.3 (asymmetry 0.49) at Pa. That isn't given as a value, since the f shell may be partly filled, and this calculation can't be relied on for which of its orbitals are filled.", "By Löwdin's projections, I1's p orbital along the axis of Vzz holds 1.68 electrons, and the two across it 1.67 each on average; I2's p orbital along the axis of Vzz holds 1.77 electrons, and the two across it 1.67 each on average; I3's p orbital along the axis of Vzz holds 1.78 electrons, and the two across it 1.68 each on average. These counts move charge from anions to cations, so they compare only between sites with like neighbours, and to about 0.03 electron. In our tests an imbalance of under 0.2 electron followed the gradient poorly.", "The remaining notes are on the crystal's structure and ground state.", "The ground state's moments on protactinium are the spins alone, without the orbital moments that spin–orbit coupling brings. The real moments on protactinium, and their order, may be quite different, or they may vanish.", "The magnetic order is undecided, since the lowest states are too close to rank with confidence."]}, "run_times": {"this_property": ["r²SCAN+rVV10 single point with electric field gradients (11 atoms, 144 k-points, spin-polarised): 2.0 min on 16 vCPUs (Intel Xeon).", "r²SCAN+rVV10 single point (11 atoms, 144 k-points, spin-polarised): 2.2 min on 16 vCPUs (Intel Xeon).", "Together these used 68 vCPU-minutes."]}}